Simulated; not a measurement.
{"formula": "SrPd2Sb2", "space_group": "I4/mmm", "property": "phonon-limited electrical resistivity", "method": {"name": "An attempt at harmonic phonons and their coupling to the electrons by linear response in r²SCAN, without spin–orbit coupling", "program": "dft", "known_error": "In our tests, several metals that have been made had an imaginary phonon in PBEsol, and of the 48 that didn't, three had one in r²SCAN."}, "notes": ["The remaining notes are on the crystal's structure and ground state.", "A real form can lie above another if it is made at high pressure or temperature. DFT can also misrank two forms, as r²SCAN puts rutile above anatase, and hcp Co above bcc."], "caution": "The crystal's structure or ground state is in some doubt; see the notes after the results.", "values": {"resistivity_300K_microohm_cm": null}, "structure": {"cell": {"a": 4.648, "c": 11.011}, "sites": [["Sr", "2a", 0, 0, 0], ["Pd", "4d", 0, 0.5, 0.25], ["Sb", "4e", 0, 0, 0.3687]], "relaxed_in": "r²SCAN", "starting_structure": "a calculated one from the Materials Project"}, "ground_state": {"method": "r²SCAN", "program": "dft", "energy_above_hull_meV_per_atom": 12, "magnetic_order": "none"}, "notes_on_the_results": {"notes": ["No value is given. In r²SCAN it has an imaginary harmonic phonon, of 4.5i meV at Γ. The crystal may distort, or be held by its atoms' own motion, or the functional may be wrong. A mode this small can also come from too few k-points. Over the two modes of that frequency, Pd has 63% of the atoms' mean square displacement and Sb 37%. That displacement is 100% in the plane of a and b. Of the mean square motion between Pd and its nearest neighbours (Sb), 1% is along the bonds and the rest across them.", "The remaining notes are on the crystal's structure and ground state.", "The crystal lies 12 meV per atom above another structure of this formula, one from the Materials Project in space group P4/nmm."]}, "run_times": {"this_property": ["r²SCAN single point, 2 runs (5 atoms): 4 s (75 k-points) and 10 s (864 k-points) on 4 vCPUs (AMD EPYC).", "r²SCAN relaxation (5 atoms, 400 k-points, 4 steps): 11 s on 4 vCPUs (AMD EPYC).", "r²SCAN DFPT electron–phonon coupling with its ground state, Boltzmann resistivity and Eliashberg equations, stopped early after an imaginary phonon (5 atoms, 432 k-points, 16-point q-mesh): 79 s on 60 vCPUs (AMD EPYC).", "Together these used 81 vCPU-minutes."]}}